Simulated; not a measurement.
{"formula": "Cd(BF4)I", "space_group": "C2/m", "property": "electric field gradients and quadrupole couplings", "method": {"name": "r²SCAN+rVV10", "program": "dft", "known_error": "In our tests on 74 crystals, 83 quadrupole couplings of various elements lay typically 10% from the measured ones, and within 25% four times in five, though small ones can be far off."}, "notes": ["The gradients are for atoms at rest. Vzz is the tensor's principal value of largest size. A coupling is the size of eQVzz/h, for the isotope's tabulated quadrupole moment Q (Stone, IAEA, INDC(NDS)-0833, 2021). A site's number counts its element's sites in the structure's order.", "Spin–orbit coupling is left out, which can move the gradients at and beside I. In our tests it moved some heavy elements' by next to nothing, and Bi's in Bi₂Se₃ by over half.", "The remaining notes are on the crystal's structure and ground state.", "The gap of a halide in r²SCAN+rVV10 is typically 25 to 35% too narrow, by our tests."], "values": {"sites": {"Cd": {"Vzz_1e21_V_per_m2": 6.84, "asymmetry": 0.42}, "B": {"Vzz_1e21_V_per_m2": -0.68, "asymmetry": 0.32, "isotope": "11B", "quadrupole_coupling_size_MHz": 0.663, "highest_NQR_line_MHz": 0.337}, "I": {"Vzz_1e21_V_per_m2": -47.1, "asymmetry": 0.31, "Vzz_axis": "along b", "isotope": "127I", "quadrupole_coupling_size_MHz": 784, "highest_NQR_line_MHz": 231}, "F1": {"Vzz_1e21_V_per_m2": 14.2, "asymmetry": 0.39}, "F2": {"Vzz_1e21_V_per_m2": 15.0, "asymmetry": 0.0}, "F3": {"Vzz_1e21_V_per_m2": 15.7, "asymmetry": 0.11}}}, "structure": {"cell": {"a": 11.678, "b": 6.841, "c": 7.813, "beta": 123.88}, "sites": [["Cd", "4i", 0.1535, 0, 0.2158], ["B", "4i", 0.3893, 0, 0.6961], ["I", "4i", 0.0996, 0, 0.8238], ["F", "4i", 0.3659, 0, 0.4949], ["F", "4i", 0.4741, 0, 0.1566], ["F", "8j", 0.18, 0.3344, 0.2953]], "relaxed_in": "r²SCAN+rVV10", "starting_structure": "a calculated one from the Alexandria database"}, "ground_state": {"method": "r²SCAN+rVV10", "program": "dft", "energy_above_hull_meV_per_atom": 56, "magnetic_order": "none"}, "notes_on_the_results": {"notes": ["By Löwdin's projections, I's p orbital along the axis of Vzz holds 1.97 electrons, and the two across it 1.74 each on average. These counts move charge from anions to cations, so they compare only between sites with like neighbours, and to about 0.03 electron. In our tests such counts followed large changes of a gradient, but not always those of about 10%."]}, "run_times": {"this_property": ["r²SCAN+rVV10 single point with electric field gradients (14 atoms, 160 k-points): 13 s on 16 vCPUs (Intel Xeon).", "r²SCAN+rVV10 single point (14 atoms, 160 k-points): 26 s on 16 vCPUs (Intel Xeon).", "Together these used 10 vCPU-minutes."]}}